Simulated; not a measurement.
{"formula": "ZnGeN2", "space_group": "I-42d", "property": "piezoelectric response", "method": {"name": "r²SCAN, from the Berry phases and stresses of strained cells, the Born charges and the vibrations at Γ, at 0 K", "program": "dft", "known_error": "In our tests of r²SCAN on three crystals like wurtzite, d₃₃ was 2 to 20% from the measured one, and a soft crystal's coefficients, or those whose electrons' and atoms' parts largely cancel, can be much further off."}, "notes": ["The coefficients are the independent ones of one domain, in Voigt's notation, with x along a and y in the plane of a and b. e is for a held strain, and d for a free crystal. Both change sign in the inverted crystal.", "The remaining notes are on the crystal's structure and ground state.", "The gap in r²SCAN is typically 20 to 30% too narrow, by our tests."], "values": {"largest_longitudinal_e_C_per_m2": 0.44, "largest_longitudinal_d_pC_per_N": 1.5, "largest_shear_d_pC_per_N": 2.7, "size_of_hydrostatic_d_pC_per_N": 0.0, "largest_longitudinal_g_mV_m_per_N": 16.5, "largest_thickness_coupling_k2_percent": 0.6, "largest_shear_thickness_coupling_k2_percent": 1.2, "largest_clamped_film_e31f_C_per_m2": 0.4, "largest_harvesting_figure_GPa": 1.8, "e_C_per_m2": {"e14": 0.4, "e36": 0.34}, "d_pC_per_N": {"d14": 2.7, "d36": 2.4}, "elastic_constants_GPa": {"C11": 271, "C12": 140, "C13": 151, "C33": 265, "C44": 150, "C66": 141}}, "structure": {"cell": {"a": 4.552, "c": 8.742}, "sites": [["Zn", "4a", 0, 0, 0], ["Ge", "4b", 0, 0, 0.5], ["N", "8d", 0.2823, 0.25, 0.125]], "relaxed_in": "r²SCAN", "starting_structure": "a calculated one from the Alexandria database"}, "ground_state": {"method": "r²SCAN", "program": "dft", "energy_above_hull_meV_per_atom": 6, "magnetic_order": "none"}, "notes_on_the_results": {"notes": ["The longitudinal e is largest in size along (x, y, z) = (0.58, 0.58, 0.58), at +0.44 C/m². Of that, −1.00 comes from the electrons with the atoms held, and +1.44 from the atoms' shifts.", "A plate's most nearly longitudinal thickness vibration has a coupling k² of up to 0.6%, with the plate's normal along (x, y, z) = (0.58, 0.58, 0.56). Along it, the static permittivity with the cell held is 10.1, and the stiffness against stretching is 383 GPa. A shear thickness vibration's k² is up to 1.2%, with the normal along the lattice's [110]. Its motion is along (x, y, z) = (0.00, 0.00, 1.00), with an e of 0.40 C/m² in size and a stiffness at zero field of 150 GPa. The static permittivity along that normal is 10.0.", "In a film that its substrate holds in the plane, the transverse coefficient e₃₁,f, which is the charge on its faces for a stretch in the plane, is up to 0.40 C/m² in size, with the film's normal along a. With that normal, e₃₁,f is −0.40 C/m² for a stretch along (x, y, z) = (0.00, 0.71, −0.71), against +0.40 for one across that. Of the −0.40, +0.85 comes from the electrons with the atoms held, and −1.25 from the atoms' shifts, to which the vibration at 584 cm⁻¹ (83% N and 16% Ge, by kinetic energy) gives −0.76. The harvesting figure e₃₁,f²/ε is up to 1.8 GPa, with the normal along a, where the film's relative permittivity is 10.0.", "In size, the largest longitudinal d is 1.5 pC/N, along (x, y, z) = (0.58, 0.58, 0.58). The largest voltage coefficient g of a plate with electrodes on its faces, which is d over the free crystal's permittivity, both along its normal, is 16.5 mV m/N, along (x, y, z) = (0.58, 0.58, 0.57). The largest shear coefficient of any cut is 2.7 pC/N in size, with the field along a, and the shear in the plane normal to the field. The crystal isn't polar, so an equal pressure on all sides gives no polarisation.", "The remaining notes are on the crystal's structure and ground state.", "The crystal lies 6 meV per atom above another structure of this formula, a measured one (COD 1528213) in space group Pna2_1."]}, "run_times": {"this_property": ["r²SCAN DFPT Γ-point phonons, permittivity and Born charges with their ground state (8 atoms, 147 k-points, further k-points of its own for the field's response): 23 s on 16 vCPUs (AMD EPYC).", "r²SCAN single point with Berry-phase polarisation, 5 runs (8 atoms, 6×6×6 k-mesh): 13 to 22 s each on 4 vCPUs (AMD EPYC), summing to 90 s.", "Together these used 12 vCPU-minutes."]}}